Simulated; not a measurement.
{"formula": "C20H15N3O2", "space_group": "P-1", "property": "relaxed structure and formation energy", "method": {"name": "r²SCAN+rVV10", "program": "dft", "known_error": "On molecular and organic crystals with hydrogen in our tests, none with a Hubbard U, it put 14 formation energies 0.1 eV per atom below their measured enthalpies, and made volumes 5% too small, on average. Its competing phases and elements may have used any of our builds. Put on one zero, their energies agreed within 0.13 meV per atom in nine of ten, but about one magnetic run in fifty ended in another state."}, "notes": ["The hull is built from a list of measured and predicted phases of these elements, in the same method. Most of those were relaxed by a learned potential and then loosely by DFT, which in a few left the potential's cell as it was.", "The formation energy leaves out zero-point energy, which matters with so much hydrogen, and in our tests those of compounds rich in N–H bonds lay 0.06 to 0.19 eV per atom below their measured enthalpies.", "The cohesive energy is relative to free atoms, and not to free molecules.", "An organic compound can lie far above the hull and still keep, since its bonds change only over high barriers.", "The groups are judged by their atoms' distances, and leave out bonds to metals.", "A label such as C1 counts that element's sites, in the structure's order.", "The formation energy is relative to graphite, H₂ molecules, O₂ molecules and N₂ molecules.", "Our list of phases has no other structure of this formula, so none was compared.", "In a crystal of molecules, the gap in r²SCAN+rVV10 was typically 35 to 45% narrower than by G₀W₀ in our tests."], "values": {"formation_energy_eV_per_atom": -0.078, "energy_above_hull_meV_per_atom": 210, "cohesive_energy_eV_per_atom": 5.31, "band_gap_eV": 2.52, "gap_is_direct": false, "least_direct_gap_eV": 2.54, "density_g_per_cm3": 1.42, "volume_Å3_per_atom": 9.66, "magnetic_order": "none", "covalent_groups_of_non_metals_per_formula_unit": {"C20H15N3O2": 1}, "dimensions_of_bonding": 0, "is_polar": false, "nearest_neighbours_Å": {"H–N": 1.02, "C–H": 1.08, "C–O": 1.23, "C–N": 1.32, "C–C": 1.37}, "neighbours": {"C1, C3 and C9": "1 N at 1.35 to 1.38 Å and 2 C at 1.38 to 1.43 Å", "C2 and C4": "3 C at 1.41 to 1.43 Å", "C5, C6, C8, C10, C12, C14, C16, C17, C19 and C20": "1 H at 1.08 to 1.09 Å and 2 C at 1.37 to 1.41 Å (C–C–C 118 to 122°)", "C7": "1 O at 1.36 Å and 2 C at 1.38 and 1.43 Å", "C11 and C15": "1 H at 1.09 Å, 1 N at 1.32 Å and 1 C at 1.41 Å (N–C–C 123 to 124°)", "C13": "2 H at 1.09 Å (109° apart), 1 O at 1.42 Å and 1 C at 1.52 Å (O–C–C 114°)", "C18": "1 O at 1.23 Å, 1 N at 1.35 Å (O–C–N 125°) and 1 C at 1.52 Å", "H1, H3, H4, H5, H6, H7, H8, H9, H10, H11, H12, H13, H14 and H15": "1 C at 1.08 to 1.09 Å", "H2": "1 N at 1.02 Å, facing 1 O at 2.49 Å (N–H···O 125°), with 1 N to the side at 2.14 Å (N–H···N 109°)", "O1": "2 C at 1.36 and 1.42 Å (117° apart)", "O2": "1 C at 1.23 Å", "N1 and N2": "2 C at 1.32 to 1.36 Å (118° apart)", "N3": "1 H at 1.02 Å and 2 C at 1.35 and 1.38 Å (C–N–C 128°)"}, "lowest_mixture_of_other_formulas": [{"formula": "C", "share_of_atoms": 0.487}, {"formula": "NH3·H2O", "space_group": "Pbca", "share_of_atoms": 0.35, "formation_energy_eV_per_atom": -0.675}, {"formula": "NH3", "space_group": "P2_13", "share_of_atoms": 0.1, "formation_energy_eV_per_atom": -0.365, "structure_is_from": "the Materials Project"}, {"formula": "CH4", "space_group": "I-43m", "share_of_atoms": 0.062, "formation_energy_eV_per_atom": -0.258, "structure_is_from": "the Materials Project"}], "energy_above_that_mixture_meV_per_atom": 210}, "structure": {"cell": {"a": 8.091, "b": 9.932, "c": 9.884, "alpha": 84.53, "beta": 85.12, "gamma": 78.4}, "sites": [["C", "2i", 0.0098, 0.1675, 0.1051], ["C", "2i", 0.0128, 0.9614, 0.8272], ["C", "2i", 0.0587, 0.3509, 0.6209], ["C", "2i", 0.0618, 0.2749, 0.5055], ["C", "2i", 0.0945, 0.7207, 0.5498], ["C", "2i", 0.1331, 0.9343, 0.1865], ["C", "2i", 0.1357, 0.7259, 0.9134], ["C", "2i", 0.1758, 0.9808, 0.7772], ["C", "2i", 0.213, 0.3483, 0.6826], ["C", "2i", 0.217, 0.2, 0.4518], ["C", "2i", 0.2283, 0.5727, 0.378], ["C", "2i", 0.2391, 0.6442, 0.4923], ["C", "2i", 0.2471, 0.5018, 0.0099], ["C", "2i", 0.2878, 0.961, 0.1374], ["C", "2i", 0.2958, 0.093, 0.0739], ["C", "2i", 0.2931, 0.7467, 0.8614], ["C", "2i", 0.3116, 0.8746, 0.7935], ["C", "2i", 0.3123, 0.4188, 0.8887], ["C", "2i", 0.3628, 0.2745, 0.6275], ["C", "2i", 0.3633, 0.2013, 0.5122], ["H", "2i", 0.0983, 0.7775, 0.6373], ["H", "2i", 0.0765, 0.4703, 0.8205], ["H", "2i", 0.1204, 0.8337, 0.2348], ["H", "2i", 0.1914, 0.0796, 0.7271], ["H", "2i", 0.203, 0.4308, 0.0894], ["H", "2i", 0.2178, 0.1422, 0.3638], ["H", "2i", 0.3417, 0.5123, 0.3304], ["H", "2i", 0.3604, 0.6377, 0.5339], ["H", "2i", 0.3498, 0.5425, 0.0459], ["H", "2i", 0.4011, 0.882, 0.1453], ["H", "2i", 0.4047, 0.6673, 0.8757], ["H", "2i", 0.4168, 0.1175, 0.0347], ["H", "2i", 0.4372, 0.8888, 0.7556], ["H", "2i", 0.4791, 0.2725, 0.6744], ["H", "2i", 0.4833, 0.144, 0.4723], ["O", "2i", 0.1047, 0.6084, 0.9837], ["O", "2i", 0.4578, 0.3525, 0.8814], ["N", "2i", 0.0854, 0.5745, 0.3227], ["N", "2i", 0.1634, 0.193, 0.0572], ["N", "2i", 0.1974, 0.4232, 0.7957]], "relaxed_in": "r²SCAN+rVV10", "before_relaxation": {"source": "a measured one from the Crystallography Open Database", "space_group": "P-1", "cell": {"a": 8.256, "b": 10.017, "c": 10.181, "alpha": 85.63, "beta": 85.19, "gamma": 77.57}, "sites": [["C", "2i", 0.0075, 0.1687, 0.1078], ["C", "2i", 0.0128, 0.9574, 0.8274], ["C", "2i", 0.0616, 0.3489, 0.6238], ["C", "2i", 0.0643, 0.2769, 0.5101], ["C", "2i", 0.0895, 0.7154, 0.5437], ["C", "2i", 0.1324, 0.9395, 0.1847], ["C", "2i", 0.1361, 0.7258, 0.9092], ["C", "2i", 0.1721, 0.9736, 0.779], ["C", "2i", 0.2124, 0.3443, 0.6837], ["C", "2i", 0.2183, 0.203, 0.4571], ["C", "2i", 0.221, 0.5742, 0.3743], ["C", "2i", 0.2297, 0.6415, 0.4866], ["C", "2i", 0.2453, 0.5018, 0.0022], ["C", "2i", 0.281, 0.9636, 0.1368], ["C", "2i", 0.2883, 0.0923, 0.0769], ["C", "2i", 0.2884, 0.7447, 0.8597], ["C", "2i", 0.3047, 0.8698, 0.7942], ["C", "2i", 0.3102, 0.4192, 0.8828], ["C", "2i", 0.3589, 0.2715, 0.6303], ["C", "2i", 0.3599, 0.2009, 0.5162], ["H", "2i", 0.094, 0.7615, 0.6188], ["H", "2i", 0.1005, 0.4691, 0.8132], ["H", "2i", 0.1253, 0.8546, 0.2259], ["H", "2i", 0.1862, 0.0561, 0.7363], ["H", "2i", 0.2144, 0.4409, 0.0741], ["H", "2i", 0.2225, 0.1555, 0.3815], ["H", "2i", 0.3194, 0.5241, 0.3358], ["H", "2i", 0.3313, 0.6357, 0.5221], ["H", "2i", 0.3338, 0.5408, 0.03], ["H", "2i", 0.377, 0.8958, 0.1435], ["H", "2i", 0.3816, 0.6746, 0.8693], ["H", "2i", 0.3922, 0.1079, 0.0458], ["H", "2i", 0.4093, 0.8815, 0.7606], ["H", "2i", 0.4576, 0.2687, 0.6693], ["H", "2i", 0.4602, 0.1516, 0.4802], ["O", "2i", 0.1051, 0.6096, 0.9775], ["O", "2i", 0.4548, 0.358, 0.8728], ["N", "2i", 0.0816, 0.5768, 0.3186], ["N", "2i", 0.1591, 0.1928, 0.0613], ["N", "2i", 0.1967, 0.4176, 0.7965]]}}, "measured": ["Measured at an unlisted temperature: a = 8.256 Å, b = 10.017 Å, c = 10.181 Å, α = 85.63°, β = 85.19° and γ = 77.57° (Acta Crystallographica E, 2006; COD 2210674). The relaxed volume is 5.5% smaller. In the measured cell, the relaxed fractional coordinates put every atom but H within 0.11 Å of its measured place, and every H within 0.29 Å. A measured place of H is often rough, above all where it was found with X-rays, which hardly see H and put it too near the atom that it is bonded to."], "notes_on_the_results": {"notes": ["DFT reaches this structure both by itself and after a learned potential has taken the relaxation's first steps. No distortion of lower symmetry was looked for, except any that an order of spins or orbitals brings, so the crystal may be unstable against one.", "Its volume ends 6% smaller than in the measured structure from which it began. The calculation leaves out thermal and zero-point expansion.", "The strongest bonds, judged by their lengths, form separate C₂₀H₁₅O₂N₃ groups, and the shortest contact between those is H–H at 2.21 Å. Between atoms other than H it is O–O at 2.97 Å.", "No moments survive from a start with parallel spins.", "The band gap is indirect, from Γ to the zone-boundary point k = (0, 0.5, 0). The least direct gap lies at Γ. Here k is in the reciprocal axes of the conventional cell."]}, "run_times": {"relaxation_and_ground_state": ["The learned potential PET-MAD, first guess at the structure, which DFT may not use (80 atoms): 39 s on 4 vCPUs (Intel Xeon).", "r²SCAN+rVV10 single point, 2 runs (80 atoms, 12 k-points, spin-polarised): 31 to 42 s each on 16 vCPUs (Intel Xeon).", "r²SCAN+rVV10 relaxation, 4 runs (80 atoms): from 7 s (12 k-points, 2 steps) to 29 s (8 k-points, 19 steps) on 16 vCPUs (AMD EPYC), summing to 88 s.", "r²SCAN+rVV10 single point with band energies, 2 runs (80 atoms, 12 k-points): 17 s (bands at 29 k-points) and 28 s (bands at 86 k-points) on 16 vCPUs (AMD EPYC).", "Together these used 58 vCPU-minutes."]}}